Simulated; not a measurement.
{"formula": "Na10YbSn12", "space_group": "I-43m", "property": "elastic stiffness", "method": {"name": "r²SCAN, from the stresses under strains of about 1% with the atoms relaxed, at 0 K", "program": "dft", "known_error": "In our tests of r²SCAN on semiconductors and insulators without moments, the bulk modulus was typically 6% from the measured one (167 crystals), and the shear modulus 4%, mostly too high (57)."}, "notes": ["The constants are the independent ones, in Voigt's notation.", "The first three moduli are a polycrystal's, as Hill's means of Reuss's and Voigt's bounds, and they give the sound speeds and the Debye temperature. The hydrostatic bulk modulus is a single crystal's, in the limit of zero pressure. The minimum conductivity is Cahill's estimate of what vibrations alone would carry in the same solid fully disordered, at high temperature, and isn't the crystal's.", "An elastically stable crystal can still have unstable vibrations.", "The values leave out spin–orbit coupling.", "The remaining notes are on the crystal's structure and ground state.", "r²SCAN binds trivalent Yb too weakly, by about 0.6 eV for each Yb atom beyond its usual error, and divalent YbCl₂ by 0.4, in our tests against measurement. It also puts Yb's filled 4f levels too high, which narrows the gap of a compound of divalent Yb or closes it.", "The ground state's band edges weren't searched for again with spin–orbit coupling, so its gap with that may be too wide. The ground state's two gaps alone don't show whether spin–orbit coupling has inverted the bands.", "With spin–orbit coupling a gap in r²SCAN is usually too narrow, unless the bands are inverted, so it needn't be nearer the real one than the gap without."], "values": {"bulk_modulus_GPa": 23.8, "shear_modulus_GPa": 12.3, "young_modulus_GPa": 31.5, "poisson_ratio": 0.28, "elastically_stable": true, "elastic_constants_GPa": {"C11": 34.7, "C12": 18.4, "C44": 16.3}, "density_g_per_cm3": 4.33, "hydrostatic_bulk_modulus_GPa": 23.8, "bulk_modulus_bounds_GPa": [23.8, 23.8], "shear_modulus_bounds_GPa": [11.6, 13.0], "universal_anisotropy_index": 0.61, "bulk_over_shear_modulus": 1.93, "young_moduli_along_x_y_z_GPa": [21.9, 21.9, 21.9], "linear_compressibilities_along_x_y_z_per_TPa": [14.0, 14.0, 14.0], "longitudinal_sound_speed_km_per_s": 3.05, "transverse_sound_speed_km_per_s": 1.69, "mean_sound_speed_km_per_s": 1.88, "debye_temperature_K": 179, "minimum_lattice_thermal_conductivity_W_per_m_K": 0.37}, "structure": {"cell": {"a": 11.194}, "sites": [["Na", "8c", 0.1941, 0.1941, 0.1941], ["Na", "12d", 0.25, 0.5, 0], ["Yb", "2a", 0, 0, 0], ["Sn", "24g", 0.0907, 0.0907, 0.7219]], "relaxed_in": "r²SCAN", "starting_structure": "a measured one from the Crystallography Open Database"}, "ground_state": {"method": "r²SCAN", "program": "dft", "energy_above_hull_meV_per_atom": 0, "magnetic_order": "none"}, "notes_on_the_results": {"notes": ["The remaining notes are on the crystal's structure and ground state.", "At its size, the gap in r²SCAN is typically 20 to 40% too narrow, by our tests, and can be under half the real one."]}, "run_times": {"this_property": ["r²SCAN relaxation in a fixed cell for the elastic constants, 3 runs (23 atoms, 5×5×5 k-mesh): from 29 s (2 steps) to 3.4 min (4 steps) on 16 vCPUs, summing to 4.7 min."]}}